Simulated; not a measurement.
{"formula": "Sr2Zn2Si3", "space_group": "Cmcm", "property": "electric field gradients and quadrupole couplings", "method": {"name": "r²SCAN", "program": "dft", "known_error": "In our tests on 74 crystals, 83 quadrupole couplings of various elements lay typically 10% from the measured ones, and within 25% four times in five, though small ones can be far off."}, "notes": ["The gradients are for atoms at rest. Vzz is the tensor's principal value of largest size. A coupling is the size of eQVzz/h, for the isotope's tabulated quadrupole moment Q (Stone, IAEA, INDC(NDS)-0833, 2021). A site's number counts its element's sites in the structure's order."], "caution": "Some of these results are doubtful; see the notes after them.", "values": {"sites": {"Sr1": {"Vzz_1e21_V_per_m2": -1.58, "asymmetry": 0.1, "isotope": "87Sr", "quadrupole_coupling_size_MHz": 11.7, "highest_NQR_line_MHz": 1.94}, "Sr2": {"Vzz_1e21_V_per_m2": 1.84, "asymmetry": 0.13, "isotope": "87Sr", "quadrupole_coupling_size_MHz": 13.5, "highest_NQR_line_MHz": 2.26}, "Zn": {"Vzz_1e21_V_per_m2": 2.8, "asymmetry": 0.8, "Vzz_axis": "along a", "isotope": "67Zn", "quadrupole_coupling_size_MHz": 8.27, "highest_NQR_line_MHz": 2.26}, "Si1": {"Vzz_1e21_V_per_m2": -3.27, "asymmetry": 0.86}, "Si2": {"Vzz_1e21_V_per_m2": -2.97, "asymmetry": 0.46}}}, "structure": {"cell": {"a": 4.737, "b": 18.453, "c": 6.77}, "sites": [["Sr", "4c", 0, 0.0507, 0.25], ["Sr", "4c", 0, 0.8419, 0.25], ["Zn", "8f", 0, 0.3156, 0.5601], ["Si", "4c", 0, 0.224, 0.25], ["Si", "8f", 0, 0.4422, 0.0756]], "relaxed_in": "r²SCAN", "starting_structure": "a calculated one from the Alexandria database"}, "ground_state": {"method": "r²SCAN", "program": "dft", "energy_above_hull_meV_per_atom": 98, "magnetic_order": "none"}, "notes_on_the_results": {"notes": ["At Sr1, Sr2, Si1 and Si2, a coarser mesh of k-points may change the gradient by up to a quarter, or by 0.04 × 10²¹ V/m² where it is small.", "Where the asymmetry is near 1, Vzz's sign and axis say little."]}, "run_times": {"this_property": ["r²SCAN single point with electric field gradients, 2 runs (14 atoms): 10 s (360 k-points) and 19 s (756 k-points) on 16 vCPUs (AMD EPYC)."]}}